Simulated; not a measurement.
{"material": "amorphous Mg₀.₆B₀.₄O₁.₂ on 4H-SiC", "family": "amorphous insulators on GaN and silicon carbide", "design": {"channel": "4H-SiC", "host": "Mg", "guest": "B", "share": 0.4, "nitrogen": 0}, "what": "one cell of amorphous Mg₀.₆B₀.₄O₁.₂", "formula": "Mg36B24O72", "method": "Quenched from the melt with the learned potential PET-MAD, which also gave the vibrations, and relaxed with its cell in r²SCAN (our DFT code). The gap with vibrations is from one snapshot, so its difference from the gap at rest is noisy. A gap is at Γ. It passes over one filled level for every 20 anions, and up to as many empty ones that are spread over fewer than ten atoms. The optical permittivity is from r²SCAN in VASP.", "check_against_measurements": {"summary": "Barriers for holes were compared with 18 photoemission values from three groups, mostly of simple oxides on GaN. A change of insulator within one group's values was 0.63 eV off, against 1.03 eV for predicting no change, but among the metal oxides alone it was hardly better than predicting no change. Barriers for electrons failed the same check (1.6 eV off, no better than no change), and oxynitrides, the interface's own dipole and the other properties are unchecked.", "properties": {"barrier for holes": {"bar": "missed, with an error in a change of 0.63 eV, where 0.5 was allowed and predicting no change gives 1.03", "least_change_taken_as_resolved": "0.65 eV"}}, "failed": {"barrier for electrons": "an error in a change of 1.63 eV, against a bar of 0.50 and 1.60 for predicting no change"}}, "known_limit": "Against 12 measured cases on GaN and SiC, ten of this method's conduction edges were within about 0.8 eV, as often high as low. MgO's was about 3 eV too low, and that of an oxide of Al and Ti 1.5 eV too high. So a change in the barrier for electrons between insulators was no better than predicting none.", "caveats": ["By our own rule, a cell is partly crystallised if its cations' strongest Bragg peak is over half a perfect crystal's. Glassy ones have 0.15 to 0.4 of it, and some lie between.", "The hybrid's gaps of these glasses can miss those of real films by about 2 eV either way. Silica's is 9.9 eV against a measured 8.9 (Afanas'ev and Stesmans, 2000), and MgO's barriers on GaN are 2.3 eV for holes and 0.1 for electrons, against a measured 1.2 and 2.8 (Supardan and colleagues, 2019)."], "quench_ps": 15.0, "partly_crystallised": false, "density_g_cm3": 2.555, "optical_permittivity_zz": 2.504, "gap_ev": {"r2scan": 4.345, "hse06": 5.446, "dielectric_dependent_pbe0": 7.673, "dielectric_dependent_pbe0_with_vibrations": 7.541}, "cations": {"B": {"anions_around": 3.042, "median_bond_angstrom": 1.375}, "Mg": {"anions_around": 4.944, "median_bond_angstrom": 2.047}}, "largest_force_left_ev_angstrom": 0.051, "structure_from_learned_potential": {"lattice_angstrom": [[11.464, 0.0, 0.0], [0.0, 11.464, 0.0], [0.0, 0.0, 11.464]], "sites_fractional": [["Mg", 0.5641, 0.7977, 0.1374], ["O", 0.194, 0.1798, 0.5002], ["Mg", 0.9342, 0.4755, 0.4953], ["Mg", 0.9497, 0.7227, 0.9721], ["O", 0.3183, 0.4188, 0.4982], ["O", 0.644, 0.6657, 0.5587], ["B", 0.9435, 0.6896, 0.5215], ["O", 0.7843, 0.3493, 0.1109], ["O", 0.9882, 0.9055, 0.2808], ["O", 0.7183, 0.8861, 0.2061], ["Mg", 0.2816, 0.4404, 0.1504], ["Mg", 0.5537, 0.5025, 0.7808], ["B", 0.7554, 0.6421, 0.0776], ["O", 0.1672, 0.0035, 0.6103], ["O", 0.1002, 0.7897, 0.8139], ["O", 0.4737, 0.678, 0.029], ["Mg", 0.6602, 0.8698, 0.5538], ["B", 0.6492, 0.7449, 0.9089], ["O", 0.7216, 0.4659, 0.7109], ["O", 0.4475, 0.0592, 0.2503], ["Mg", 0.0759, 0.861, 0.662], ["Mg", 0.3092, 0.1334, 0.7878], ["Mg", 0.7495, 0.6582, 0.7043], ["O", 0.5581, 0.4849, 0.3753], ["Mg", 0.3651, 0.1438, 0.4823], ["Mg", 0.711, 0.6013, 0.414], ["B", 0.8503, 0.8443, 0.7555], ["O", 0.1917, 0.9178, 0.2719], ["O", 0.5632, 0.1368, 0.0963], ["O", 0.4145, 0.5349, 0.8958], ["Mg", 0.5331, 0.4996, 0.0257], ["Mg", 0.3093, 0.6678, 0.6901], ["O", 0.6928, 0.539, 0.092], ["O", 0.082, 0.0153, 0.4247], ["Mg", 0.4095, 0.8271, 0.4445], ["O", 0.3079, 0.3268, 0.7252], ["O", 0.3397, 0.9723, 0.4991], ["O", 0.916, 0.9471, 0.7658], ["O", 0.8858, 0.1138, 0.1258], ["Mg", 0.0342, 0.9485, 0.8929], ["O", 0.7576, 0.452, 0.5018], ["O", 0.0599, 0.3296, 0.7361], ["O", 0.0258, 0.5705, 0.9262], ["O", 0.5035, 0.3763, 0.6637], ["O", 0.8744, 0.2755, 0.8089], ["Mg", 0.0444, 0.6253, 0.7641], ["B", 0.9423, 0.3252, 0.7255], ["Mg", 0.8377, 0.1026, 0.8181], ["O", 0.9739, 0.107, 0.9314], ["O", 0.6502, 0.7086, 0.2858], ["Mg", 0.9231, 0.5785, 0.2559], ["B", 0.4202, 0.6527, 0.9272], ["B", 0.5092, 0.0446, 0.1495], ["O", 0.0898, 0.4299, 0.4676], ["B", 0.0925, 0.9494, 0.3245], ["B", 0.2606, 0.9274, 0.5741], ["Mg", 0.4826, 0.6456, 0.3095], ["O", 0.3672, 0.7357, 0.8527], ["O", 0.6388, 0.6497, 0.8406], ["Mg", 0.4678, 0.492, 0.5338], ["O", 0.871, 0.7435, 0.8197], ["Mg", 0.9017, 0.924, 0.4355], ["O", 0.6934, 0.2038, 0.6542], ["O", 0.6787, 0.1367, 0.8778], ["O", 0.0283, 0.4457, 0.2679], ["B", 0.8148, 0.1708, 0.4207], ["B", 0.7526, 0.4505, 0.1585], ["O", 0.4222, 0.184, 0.6422], ["O", 0.8887, 0.3719, 0.6267], ["O", 0.9765, 0.8777, 0.0367], ["B", 0.3099, 0.3611, 0.3971], ["B", 0.6712, 0.141, 0.5555], ["O", 0.7797, 0.483, 0.2706], ["B", 0.5202, 0.6887, 0.58], ["B", 0.4127, 0.3017, 0.6738], ["O", 0.2001, 0.0185, 0.8763], ["O", 0.5788, 0.342, 0.2297], ["O", 0.4457, 0.6636, 0.4733], ["O", 0.7025, 0.7346, 0.0218], ["O", 0.1947, 0.5467, 0.7233], ["O", 0.9043, 0.6363, 0.4173], ["Mg", 0.1844, 0.3997, 0.6169], ["Mg", 0.3458, 0.9247, 0.1967], ["O", 0.8671, 0.6514, 0.113], ["Mg", 0.662, 0.2536, 0.0229], ["O", 0.496, 0.9441, 0.0857], ["B", 0.2443, 0.0092, 0.9855], ["B", 0.9598, 0.1534, 0.043], ["O", 0.4494, 0.0238, 0.817], ["Mg", 0.1044, 0.8403, 0.1413], ["Mg", 0.4767, 0.8569, 0.7746], ["Mg", 0.9237, 0.2878, 0.2013], ["O", 0.2002, 0.4933, 0.0118], ["B", 0.5247, 0.4389, 0.269], ["O", 0.5036, 0.8147, 0.6069], ["O", 0.6159, 0.0365, 0.5675], ["B", 0.7773, 0.4263, 0.6162], ["B", 0.7077, 0.8168, 0.3017], ["O", 0.2423, 0.904, 0.0442], ["B", 0.1464, 0.0768, 0.5068], ["Mg", 0.8699, 0.9468, 0.1532], ["B", 0.1184, 0.5791, 0.0005], ["O", 0.7676, 0.8341, 0.6735], ["O", 0.2512, 0.8158, 0.6104], ["O", 0.3817, 0.2727, 0.3662], ["O", 0.9395, 0.6152, 0.6171], ["Mg", 0.4508, 0.2262, 0.2161], ["Mg", 0.269, 0.441, 0.8529], ["O", 0.8613, 0.0797, 0.4724], ["Mg", 0.7048, 0.3493, 0.3662], ["O", 0.134, 0.687, 0.0576], ["O", 0.4295, 0.7999, 0.2728], ["O", 0.2907, 0.1011, 0.0485], ["O", 0.7499, 0.8457, 0.4091], ["O", 0.6916, 0.1932, 0.4459], ["Mg", 0.6987, 0.3069, 0.7943], ["O", 0.6008, 0.3788, 0.9187], ["O", 0.8577, 0.2573, 0.3518], ["O", 0.2251, 0.3999, 0.312], ["B", 0.2872, 0.2207, 0.0223], ["O", 0.6113, 0.854, 0.8827], ["O", 0.4453, 0.5013, 0.2006], ["B", 0.1104, 0.426, 0.352], ["Mg", 0.5696, 0.016, 0.9453], ["Mg", 0.2217, 0.78, 0.9284], ["O", 0.983, 0.8007, 0.5295], ["O", 0.341, 0.2918, 0.0996], ["Mg", 0.5617, 0.1072, 0.7202], ["Mg", 0.0636, 0.2619, 0.8984], ["O", 0.4695, 0.6097, 0.6662], ["O", 0.0226, 0.2539, 0.0647], ["O", 0.2397, 0.2568, 0.9194]]}, "structure_after_r2scan": {"lattice_angstrom": [[11.744, -0.123, -0.124], [-0.123, 11.153, -0.158], [-0.124, -0.158, 11.349]], "sites_fractional": [["Mg", 0.5631, 0.8021, 0.1396], ["O", 0.1933, 0.1848, 0.4965], ["Mg", 0.9211, 0.4341, 0.4573], ["Mg", 0.9538, 0.7193, 0.9711], ["O", 0.3157, 0.4251, 0.4948], ["O", 0.6408, 0.6723, 0.5646], ["B", 0.9465, 0.6786, 0.539], ["O", 0.7845, 0.3517, 0.1187], ["O", 0.9967, 0.8905, 0.293], ["O", 0.7265, 0.8967, 0.2166], ["Mg", 0.2825, 0.456, 0.1448], ["Mg", 0.5591, 0.4979, 0.7801], ["B", 0.7525, 0.6503, 0.0785], ["O", 0.1844, 0.018, 0.63], ["O", 0.092, 0.7721, 0.8245], ["O", 0.4738, 0.6749, 0.032], ["Mg", 0.6701, 0.8591, 0.5515], ["B", 0.6482, 0.7488, 0.91], ["O", 0.7247, 0.4567, 0.713], ["O", 0.4394, 0.0699, 0.2478], ["Mg", 0.0849, 0.8605, 0.6788], ["Mg", 0.2899, 0.1251, 0.7803], ["Mg", 0.7577, 0.6582, 0.7118], ["O", 0.5561, 0.4857, 0.3789], ["Mg", 0.3539, 0.1433, 0.4403], ["Mg", 0.7204, 0.6151, 0.4209], ["B", 0.8565, 0.8524, 0.759], ["O", 0.1947, 0.9242, 0.2819], ["O", 0.5465, 0.1456, 0.0877], ["O", 0.4172, 0.526, 0.8928], ["Mg", 0.5354, 0.4962, 0.0239], ["Mg", 0.3076, 0.6573, 0.6915], ["O", 0.6927, 0.5422, 0.0931], ["O", 0.0882, 0.9998, 0.4483], ["Mg", 0.4253, 0.8401, 0.4463], ["O", 0.3158, 0.2988, 0.7167], ["O", 0.3348, 0.9708, 0.5016], ["O", 0.9321, 0.9526, 0.7666], ["O", 0.914, 0.1201, 0.1456], ["Mg", 0.0345, 0.9498, 0.9051], ["O", 0.753, 0.4579, 0.5027], ["O", 0.0552, 0.3213, 0.7232], ["O", 0.0196, 0.554, 0.9261], ["O", 0.498, 0.379, 0.6578], ["O", 0.8766, 0.27, 0.8005], ["Mg", 0.0519, 0.6003, 0.7619], ["B", 0.9397, 0.3162, 0.7127], ["Mg", 0.8449, 0.0985, 0.8335], ["O", 0.9822, 0.1125, 0.9428], ["O", 0.6453, 0.7134, 0.2824], ["Mg", 0.9222, 0.5973, 0.2614], ["B", 0.4174, 0.6458, 0.9303], ["B", 0.499, 0.0507, 0.1443], ["O", 0.0869, 0.4259, 0.4663], ["B", 0.0976, 0.9413, 0.3395], ["B", 0.2672, 0.9307, 0.5876], ["Mg", 0.4859, 0.6491, 0.3122], ["O", 0.3593, 0.7289, 0.8602], ["O", 0.6434, 0.6475, 0.8422], ["Mg", 0.4675, 0.4962, 0.533], ["O", 0.857, 0.7611, 0.8366], ["Mg", 0.9123, 0.9155, 0.4509], ["O", 0.6721, 0.1694, 0.6571], ["O", 0.7006, 0.136, 0.9029], ["O", 0.0187, 0.4572, 0.2725], ["B", 0.8243, 0.1802, 0.423], ["B", 0.7528, 0.458, 0.1626], ["O", 0.4293, 0.1864, 0.5891], ["O", 0.883, 0.3615, 0.615], ["O", 0.9808, 0.8798, 0.0459], ["B", 0.3015, 0.3779, 0.3859], ["B", 0.6687, 0.1286, 0.5429], ["O", 0.7788, 0.4953, 0.2764], ["B", 0.5204, 0.6974, 0.5854], ["B", 0.4156, 0.292, 0.6527], ["O", 0.2, 0.0021, 0.8781], ["O", 0.577, 0.345, 0.2246], ["O", 0.4475, 0.6715, 0.4762], ["O", 0.6967, 0.7435, 0.0267], ["O", 0.2001, 0.529, 0.7217], ["O", 0.9099, 0.6244, 0.4316], ["Mg", 0.1836, 0.3773, 0.6068], ["Mg", 0.3437, 0.9229, 0.2006], ["O", 0.8631, 0.6604, 0.1133], ["Mg", 0.6635, 0.2568, 0.0276], ["O", 0.4904, 0.9447, 0.0824], ["B", 0.2419, 0.0053, 0.99], ["B", 0.9742, 0.1641, 0.0549], ["O", 0.4417, 0.026, 0.8002], ["Mg", 0.104, 0.8391, 0.1496], ["Mg", 0.466, 0.8474, 0.7806], ["Mg", 0.9263, 0.2994, 0.2061], ["O", 0.2025, 0.496, 0.0006], ["B", 0.5226, 0.4415, 0.2694], ["O", 0.5099, 0.8298, 0.612], ["O", 0.6144, 0.0211, 0.5183], ["B", 0.7792, 0.4263, 0.6146], ["B", 0.7146, 0.8174, 0.3031], ["O", 0.2413, 0.9015, 0.0537], ["B", 0.1533, 0.0785, 0.5204], ["Mg", 0.8793, 0.9498, 0.1646], ["B", 0.1129, 0.5714, 0.9993], ["O", 0.7818, 0.8433, 0.6682], ["O", 0.2576, 0.8216, 0.6346], ["O", 0.3627, 0.2871, 0.3405], ["O", 0.9277, 0.6149, 0.6395], ["Mg", 0.4401, 0.2383, 0.1963], ["Mg", 0.2766, 0.4261, 0.8468], ["O", 0.8719, 0.0811, 0.4557], ["Mg", 0.6959, 0.3554, 0.3664], ["O", 0.1236, 0.6809, 0.0642], ["O", 0.4331, 0.8053, 0.2753], ["O", 0.2827, 0.1079, 0.0485], ["O", 0.7674, 0.8243, 0.4123], ["O", 0.7066, 0.2007, 0.451], ["Mg", 0.6955, 0.2883, 0.7932], ["O", 0.602, 0.3745, 0.9159], ["O", 0.8653, 0.2793, 0.3645], ["O", 0.2181, 0.4287, 0.3062], ["B", 0.277, 0.2269, 0.0116], ["O", 0.6041, 0.856, 0.8811], ["O", 0.445, 0.5041, 0.2018], ["B", 0.1067, 0.4389, 0.3514], ["Mg", 0.5687, 0.0264, 0.9347], ["Mg", 0.2178, 0.7732, 0.9337], ["O", 0.996, 0.7912, 0.544], ["O", 0.3373, 0.3077, 0.0798], ["Mg", 0.5234, 0.0664, 0.6589], ["Mg", 0.0501, 0.2804, 0.8978], ["O", 0.4697, 0.6202, 0.6718], ["O", 0.0248, 0.2763, 0.0689], ["O", 0.2225, 0.2531, 0.9089]]}, "run_times": ["r²SCAN and HSE06 on the channel's crystal in our DFT code (8 atoms): 8 s on 16 vCPUs (Intel Xeon).", "melt, quench and vibrations of the glass with PET-MAD, 6 runs (132 atoms): 3,853 to 4,611 s each on 4 vCPUs (AMD EPYC).", "r²SCAN relaxation of the glass in our DFT code, 6 runs (132 atoms): 146 to 517 s each on 16 vCPUs (AMD EPYC, Intel Xeon).", "levels of the glass in our DFT code, once with HSE06 and twice with dielectric-dependent PBE0, 6 runs (132 atoms): 343 to 592 s each on 16 vCPUs (Intel Xeon).", "melt and quench of the insulator on the channel with PET-MAD, 10 runs (301 atoms): 1,231 to 1,827 s each on 16 vCPUs (AMD EPYC).", "r²SCAN relaxation of the stack in our DFT code, 10 runs (397 atoms): 206 to 547 s each on 16 vCPUs (Intel Xeon)."]}